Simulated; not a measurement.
{"formula": "Sr2NbN3", "space_group": "C2/c", "property": "point defect", "of": {"defect": "interstitial Sr"}, "method": {"name": "r²SCAN supercell at one k-point, searched from several starting structures in PBEsol, relaxed in VASP, given its energies by single points in our DFT code, corrected for its size, and set against HSE06's band edges", "program": "VASP 6.6.1 for the supercells' structures, with our DFT code for their energies, our DFT code for the band edges and the permittivity, and pydefect 0.10.1 for the correction", "known_error": "This sort of defect wasn't checked systematically, but donors' levels deeper than 0.1 eV were 0.4 eV from measured ones on average, and anion vacancies' 0.6 eV; formation energies were 0.5 eV off for Schottky and Frenkel pairs, nearly all in halides, and a like calculation of neutral oxygen vacancies was 0.8 eV off. All those tests but the oxygen vacancies' had VASP's energies for the supercells, and not our DFT code's. The cells weren't relaxed again in our DFT code, which would usually change the energies only slightly. A capture's relaxation and emission peak are more sensitive to that."}, "notes": ["Charges from +2 to 0 were calculated, in a supercell of 72 atoms whose images lie 10.6 Å apart. There, at one mean-value k-point, away from Γ, VASP relaxed seven defect structures with PBEsol, and then, with r²SCAN, the best at each charge that the defect held. A relaxation stops, often at its first step in the second functional, once it is predicted to gain under 4 meV more in the first or 8 meV in the second, and that gain is counted. One that runs out of steps may have up to 50 meV left. The size correction (after Kumagai and Oba) uses a static permittivity of 13.2 to 16.3 by axis.", "Only its likeliest places were calculated, so a lower one may have been missed. Only the nearest neighbours are listed, so longer bonds may be left out. HSE06 often makes so wide a gap too narrow, by a few tenths of an eV or, in the widest, by over 2 eV, so levels may lie further from one edge or both than is given, and one just inside the true gap may be missed. The edges' error also passes into the formation energies of charged states, and of those with a shallow or localised carrier.", "The remaining notes are on the crystal's structure and ground state.", "The gap in r²SCAN is typically 20 to 30% too narrow, by our tests."], "caution": "Some of these results are doubtful; see the notes after them.", "values": {"host_band_gap_eV": 3.36, "stable_charges": [2, 1, 0], "further_charges_may_be_stable": true, "transition_levels": [{"charges": "+2/+1", "above_valence_band_eV": 2.37, "below_conduction_band_eV": 0.99}, {"charges": "+1/0", "above_valence_band_eV": 2.68, "below_conduction_band_eV": 0.68}], "formation_energy_with_fermi_level_at_valence_band_top_eV": {"+2": -1.7, "+1": 0.67, "0": 3.35}, "formation_energy_with_fermi_level_in_mid_gap_eV": 1.66, "growth_for_these_energies": {"favours_the_defect": "most", "chemical_potentials_from_elements_at_0_K_eV": {"Sr": 0.0}, "in_equilibrium_with": ["elemental Sr"]}, "opposite_growth": {"chemical_potentials_from_elements_at_0_K_eV": {"Sr": -1.51}, "in_equilibrium_with": ["N₂ gas at 1000 K and 1 bar", "solid NbN from the Materials Project"], "adds_to_formation_energy_eV": 1.51}, "unpaired_electrons": {"+2": 0, "+1": 1, "0": 0}, "capture_of_a_carrier": {"charge_before": 1, "captures": "hole", "zero_phonon_line_eV": 2.37, "relaxation_energy_eV": 0.78, "mean_phonon_energy_meV": null, "huang_rhys_factor": null, "classical_barrier_to_nonradiative_capture_eV": null, "emission_peak_if_radiative_eV": 1.6, "emission_width_at_300_K_eV": 0.53}}, "structure": {"cell": {"a": 6.022, "b": 11.237, "c": 12.567, "beta": 92.53}, "sites": [["Sr", "8f", 0.2301, 0.1157, 0.4227], ["Sr", "8f", 0.2414, 0.2017, 0.8578], ["Nb", "8f", 0.2333, 0.4987, 0.3368], ["N", "4e", 0, 0.5874, 0.25], ["N", "4e", 0, 0.998, 0.25], ["N", "8f", 0.1669, 0.338, 0.3749], ["N", "8f", 0.2097, 0.0929, 0.0406]], "relaxed_in": "r²SCAN", "starting_structure": "a calculated one from the Materials Project"}, "ground_state": {"method": "r²SCAN", "program": "our DFT code", "energy_above_hull_meV_per_atom": 0, "magnetic_order": "none"}, "notes_on_the_results": {"notes": ["Aligned by the mean electrostatic potential, HSE06's valence-band top lies 0.47 eV below r²SCAN's, and its conduction-band bottom 0.20 eV above r²SCAN's, whose gap is 2.68 eV with the supercell's settings. Unless it is said below, a deep level stays put while those edges move, so its depth changes by that edge's shift.", "The formation energies and levels are from single points in our DFT code with r²SCAN, at the same k-point, on the structures that VASP relaxed: the perfect cell's and the defect's at charges of +2, +1 and 0. The elements' energies are our DFT code's too, as the chemical potentials are. The structures, the spins, the orbitals that decide which states count and the relaxation that follows a capture are VASP's. So are r²SCAN's own gap and band edges above.", "At a charge of +2, it has 3 N at 2.36 to 2.62 Å, and one Sr atom has moved 0.9 Å away from it. At a charge of +1, with one unpaired electron and 36% of the atoms' spin on one Nb, it has 4 N at 2.35 to 2.82 Å, and one Sr atom has moved 1.0 Å away from it. At a charge of 0, it has 4 N at 2.35 to 2.81 Å, and one Sr atom has moved 1.0 Å away from it.", "At a charge of +1 the defect can capture a hole from the valence-band top, which frees 2.37 eV. The atoms then move, and give 0.78 eV to phonons, so the emission peaks at 1.60 eV. Of that relaxation, 0.19 eV is the correction for the cell's size, mostly for the ions' polarisation beyond it. The motion and its forces are only those within the cell. By the forces that set off that motion, the phonons' mean energy is 47 meV, and so the Huang–Rhys factor is 16. That makes the band 0.45 eV wide at half its height in the cold, and 0.53 eV at 300 K. The two states' parabolas cross 0.82 eV up, which is the classical barrier to capture without light. Any error in HSE06's gap passes into these energies. The atoms' path between the two charges isn't known, so the phonons' energy, the Huang–Rhys factor and the barrier can't be trusted. In our tests in GaN, this method's emission peaks were 0.15 to 0.9 eV too low.", "No run was made at a negative charge, since the search stops where PBEsol shows no level of the defect's own for more electrons, so such a state isn't ruled out.", "N₂ is taken as no richer than at 1000 K and 1 bar, and all else is at 0 K. With the Fermi level less than 0.85 eV above the valence-band top its energy is below zero, so it would form until it had pushed the Fermi level back.", "The remaining notes are on the crystal's structure and ground state.", "Learned potentials relaxed some other structures of this formula and put them higher, and DFT didn't calculate them, so one may still be lower."]}, "run_times": {"this_property": ["Our DFT code, r²SCAN single point (24 atoms, 24 k-points): 12 s on 4 vCPUs (AMD EPYC).", "Our DFT code, HSE06 single point with band energies (24 atoms, 24 k-points, bands at 6 k-points): 3.8 min on 16 vCPUs (AMD EPYC).", "Our DFT code, r²SCAN single point with band energies (24 atoms, 50 k-points, bands at 4 k-points): 10 s on 16 vCPUs (AMD EPYC).", "Our DFT code, r²SCAN DFPT Γ-point phonons, permittivity and Born charges with their ground state (24 atoms, 40 k-points, further k-points of its own for the field's response): 2.0 min on 16 vCPUs (AMD EPYC).", "pydefect, finite-size charge corrections, 9 runs: 2 to 4 s each on 4 vCPUs (AMD EPYC), summing to 26 s.", "Our DFT code, r²SCAN single point, 4 runs (1 k-point): from 23 s (72 atoms) to 90 s (73 atoms, spin-polarised, charged cell) on 4 vCPUs (Intel Xeon), summing to 4.1 min.", "Its runs, timed or not, include those on the perfect crystal, and any on an element, but not those behind its hull of competing phases."]}}